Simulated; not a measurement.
{"formula": "LuMoO4Cl", "space_group": "P-1", "property": "Seebeck coefficient against doping and temperature", "of": {"carriers": "electrons"}, "method": {"name": "Boltzmann equation at a constant relaxation time, on r²SCAN's bands with spin–orbit coupling", "program": "The DFT code and BoltzTraP2 26.3.1", "known_error": "In our only tests with gaps over 1 eV in r²SCAN, on three oxides and TiCoSb, whose gaps reach 2.2 eV, it fell short of all 14 measured coefficients, typically by a third."}, "notes": ["BoltzTraP2 interpolated the bands from 360 k-points that symmetry leaves distinct, and misses further points near the edges by about 2 meV.", "Each mass is that of one parabolic band with as many electrons and the same conductivity or Seebeck coefficient.", "The values without an axis are for grains of all orientations side by side. In so low a symmetry the axes are the conductivity's principal ones, which are found anew at each doping and temperature.", "While one sign of carrier conducts, the coefficient depends on how the relaxation time changes with energy, and not on its length. The second set of values has scattering in proportion to the density of states, which in doped crystals missed measurements by more, nearly always falling short, and sometimes had the wrong sign.", "The highest power factor is sought among the dopings of 10¹⁷ to 10²¹ per cm³ that give the coefficient the carriers' own sign, and leave the Fermi level within 0.5 eV of the gap.", "Doping only moves the Fermi level in the static crystal's bands, which is crude at 10²¹ per cm³. Phonon drag and polarons are left out, and whether the crystal can be so doped or so heated isn't calculated.", "The remaining notes are on the crystal's structure and ground state.", "In a wide-gap oxide of Ti, V, Nb, Ta, Mo or W, the gap in r²SCAN is typically 0 to 15% below the measured edge of absorption, by our tests."], "values": {"net_doping_per_cm3": [1e+18, 1e+19, 1e+20, 1e+21], "seebeck_coefficient_microvolt_per_K": {"300 K": [-576, -379, -191, -58], "600 K": [-675, -477, -282, -118], "900 K": [-740, -542, -345, -164]}, "seebeck_coefficient_with_scattering_by_density_of_states_microvolt_per_K": {"300 K": [-519, -322, -140, 6], "600 K": [-607, -408, -214, -36], "900 K": [-665, -467, -270, -83]}, "seebeck_coefficient_by_axis_microvolt_per_K": {"best conducting": {"300 K": [-576, -379, -190, -50], "600 K": [-668, -470, -276, -113], "900 K": [-734, -536, -340, -161]}, "second": {"300 K": [-577, -380, -193, -61], "600 K": [-679, -481, -287, -117], "900 K": [-741, -543, -346, -163]}, "third": {"300 K": [-574, -377, -189, -67], "600 K": [-680, -482, -289, -125], "900 K": [-747, -549, -353, -172]}}, "conductivity_over_relaxation_time_1e18_per_ohm_m_s": {"300 K": [0.014, 0.14, 1.4, 10], "600 K": [0.011, 0.11, 1.0, 7.7], "900 K": [0.0074, 0.074, 0.72, 5.8]}, "conductivity_over_relaxation_time_by_axis_1e18_per_ohm_m_s": {"best conducting": {"300 K": [0.019, 0.19, 1.9, 13], "600 K": [0.014, 0.14, 1.4, 9.8], "900 K": [0.0095, 0.095, 0.92, 7.3]}, "second": {"300 K": [0.013, 0.13, 1.3, 9.8], "600 K": [0.01, 0.1, 0.99, 7.4], "900 K": [0.0071, 0.071, 0.69, 5.5]}, "third": {"300 K": [0.011, 0.11, 1.0, 7.5], "600 K": [0.0081, 0.081, 0.79, 6.0], "900 K": [0.0057, 0.057, 0.56, 4.6]}}, "fermi_level_above_the_conduction_band_bottom_eV": {"300 K": [-0.11, -0.05, 0.02, 0.15], "600 K": [-0.28, -0.16, -0.04, 0.12], "900 K": [-0.5, -0.32, -0.13, 0.07]}, "conductivity_mass_in_electron_masses": {"300 K": [2.0, 2.0, 2.0, 2.8], "600 K": [2.6, 2.6, 2.7, 3.7], "900 K": [3.8, 3.8, 3.9, 4.9]}, "seebeck_mass_in_electron_masses": {"300 K": [1.9, 1.9, 1.9, 2.0], "600 K": [2.0, 2.0, 2.1, 2.2], "900 K": [2.2, 2.2, 2.3, 2.3]}, "highest_power_factor_over_relaxation_time_1e10_W_per_m_K2_s": {"300 K": 5.4, "600 K": 12, "900 K": 16}, "doping_at_that_power_factor_per_cm3": {"300 K": 2e+20, "600 K": 5e+20, "900 K": 9e+20}, "seebeck_coefficient_at_that_power_factor_microvolt_per_K": {"300 K": -141, "600 K": -163, "900 K": -175}, "gap_of_these_bands_eV": 3.22}, "structure": {"cell": {"a": 5.879, "b": 6.468, "c": 6.848, "alpha": 73.78, "beta": 77.56, "gamma": 70.9}, "sites": [["Lu", "2i", 0.2414, 0.2, 0.3693], ["Mo", "2i", 0.3799, 0.3554, 0.7667], ["O", "2i", 0.0941, 0.5207, 0.6954], ["O", "2i", 0.3537, 0.2483, 0.0318], ["O", "2i", 0.4206, 0.4774, 0.3011], ["O", "2i", 0.4789, 0.1325, 0.6281], ["Cl", "2i", 0.007, 0.0282, 0.7297]], "relaxed_in": "r²SCAN", "starting_structure": "a calculated one from the Materials Project"}, "ground_state": {"method": "r²SCAN", "program": "dft", "energy_above_hull_meV_per_atom": 0, "magnetic_order": "none"}, "notes_on_the_results": {"notes": ["The bands have a gap of 3.22 eV, against a gap of 3.23 eV without spin–orbit coupling.", "Within 0.3 eV of their bottom, the conduction bands have minima at the zone-boundary point k = (0, 0, 0.5) (one valley) and at the zone-boundary point k = (0.5, 0, 0.5) (one valley, 0.28 eV higher). Here k is in the reciprocal axes of the conventional cell. Valleys with a barrier of under 15 meV between them count as one."]}, "run_times": {"this_property": ["r²SCAN+SOC single point with band energies, 3 runs (14 atoms, 48 k-points): from 48 s (bands at 98 k-points) to 82 s (bands at 151 k-points) on 16 vCPUs (Intel Xeon), summing to 3.4 min.", "BoltzTraP2, band interpolation and Boltzmann transport (14 atoms, 12 bands, 360 irreducible k-points): 3 s on 4 vCPUs (AMD EPYC).", "BoltzTraP2, band interpolation and search for valleys (14 atoms, 12 bands, 360 irreducible k-points): 1 s on 4 vCPUs (AMD EPYC).", "Together these used 55 vCPU-minutes."]}}